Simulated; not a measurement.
{"formula": "Cs2Np2SnSe6", "space_group": "C2/m", "property": "Mössbauer parameters", "of": {"nucleus": "237Np"}, "method": {"name": "r²SCAN+rVV10", "program": "dft", "known_error": "In our tests its isomer shifts missed 6 measured ones by 6 mm/s on average, of a range of 92."}, "notes": ["The parameters are for atoms at rest. They are calculated with harder PAW data than usual. Velocities are for the γ ray of 59.54 keV. The coupling is eQVzz, for the ground level's tabulated quadrupole moment Q of +3886 mb (Stone, IAEA, INDC(NDS)-0833, 2021).", "The isomer shift is against NpAl₂, from the density at the nucleus by a straight line that is fitted to the measured shifts of 6 sites. So few sites, of which only one is in a metal, make the known error itself unsure. The one of Np(VI) was missed by 16 mm/s when it was left out of the fit. We haven't compared this nucleus's calculated couplings with measured ones.", "Spin–orbit coupling is left out, which can move the gradients at and beside Np and Sn. In our tests it moved some heavy elements' by next to nothing, and Bi's in Bi₂Se₃ by over half.", "The gradients are those of the magnetic state, whose order, uneven filling of the orbitals or slight distortion can give a site a gradient or an asymmetry that the structure's symmetry forbids.", "The remaining notes are on the crystal's structure and ground state.", "A partly filled 5f shell has several states in r²SCAN, and a calculation can end in one that is up to 0.1 eV per atom above the lowest, with another gap and another ranking of the magnetic orders.", "The ground state's moments on neptunium are the spins alone, without the orbital moments that spin–orbit coupling brings. The real moments on neptunium, and their order, may be quite different, or they may vanish.", "r²SCAN puts the filled 5f levels of neptunium too high and the empty ones too low, so the real gap may be much wider than r²SCAN's.", "r²SCAN+rVV10 can choose the wrong magnetic order, or give one to a crystal that really has none."], "caution": "The crystal's structure or ground state is in some doubt; see the notes after the results.", "values": {"sites": {"Np": {"isomer_shift_mm_per_s": 0, "quadrupole_coupling_mm_per_s": null}}}, "structure": {"cell": {"a": 7.301, "b": 12.658, "c": 8.729, "beta": 105.3}, "sites": [["Cs", "4g", 0, 0.1613, 0], ["Np", "4h", 0, 0.3336, 0.5], ["Sn", "2c", 0, 0, 0.5], ["Se", "4i", 0.2887, 0, 0.3154], ["Se", "8j", 0.2314, 0.173, 0.6838]], "relaxed_in": "r²SCAN+rVV10", "starting_structure": "a calculated one from the Alexandria database"}, "ground_state": {"method": "r²SCAN+rVV10", "program": "dft", "energy_above_hull_meV_per_atom": 37, "magnetic_order": "antiferromagnetic"}, "notes_on_the_results": {"notes": ["At Np the calculation gives a quadrupole coupling eQVzz of +20.44 mm/s, from Vzz = +10.4 at 57° to its shortest bond (to Se) and η = 0.00, with Vzz in 10²¹ V/m².", "No quadrupole coupling is given as a value, since the f shell may be partly filled, and this calculation can't be relied on for which of its orbitals are filled.", "No hyperfine field is given, since at Np it usually comes mostly from the 5f electrons' orbital moment, which needs spin–orbit coupling.", "The remaining notes are on the crystal's structure and ground state.", "Relaxing the crystal in its magnetic order failed or led to another order, so its structure is not its own minimum."]}, "run_times": {"this_property": ["r²SCAN+rVV10 single point with electric field gradients (22 atoms, 50 k-points, spin-polarised, 800 eV cutoff): 9.7 min on 16 vCPUs (AMD EPYC)."]}}